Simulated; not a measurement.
{"material": "amorphous Zn₆₉Hf₂₆Si₅ oxide", "family": "amorphous oxide semiconductors", "design": {"base": "Zn", "second": "Hf", "second_percent": 26, "third": "Si", "third_percent": 5, "fourth": null, "fourth_percent": 0}, "nominal_atomic_percent": {"Hf": 11.26, "O": 56.71, "Si": 2.16, "Zn": 29.87}, "method": "One cell of this glass, which learned potentials quenched from the melt and DFT then relaxed. One cell's values scatter about the glass's. Springs kept the hot anions from pairing. So fast a quench leaves more disorder than a real glass has, and the composition may really crystallise or unmix. VASP then calculated the cells in r²SCAN+rVV10 at one k-point, without spin. A cell counts as relaxed if no force is over 0.15 eV/Å. A learned potential proposes how the ions follow a strain or a field, and directions in which it slides are pinned. That can leave one cell's modulus a fifth too high. The moduli are Voigt's averages, an upper bound. Neighbours are counted within 1.32 times the cation's usual distance to its three nearest anions, and their means are over the cations. The mean bond length averages each kind of bond's median. The formation energy is from the elements' crystals and molecules, whose runs had their own cutoff and k-meshes, with no correction. The electrons' responses are plain r²SCAN's. The spectrum is of independent electrons on a finer mesh, with the empty bands raised by HSE06's shift. Tauc's line is fitted where α is 30,000 to 200,000 per cm, and no gap is given where it ends well below the cells' lowest transitions. The index is at 633 nm, from ε∞ in a finite field, with that spectrum's dispersion.", "check_against_measurements": {"summary": "Against measurements on dense films and bulk glasses of oxides and oxynitrides, this method's mean error, and its root-mean-square error in a change, were: density 1% low and 5% (45 cases); Young's modulus 18% low and 21% (29 cases); index 1% high and 3% (34 cases); dielectric constant κ 3% low and 37% (76 cases); Tauc gap 13% low and 23% (31 cases, and 1 with no value). Over amorphous materials of all sorts, they were 1% high and 2% for 50 bond lengths, and 1% high and 13% for 53 coordination numbers. No formation energy or thermal conductivity was compared.", "properties": {"density": {"bar": "met", "least_change_taken_as_resolved": "12%"}, "Young's modulus": {"bar": "missed, with an error in a change of 21% (23% among films), against a bar of 11% and 64% for predicting no change", "least_change_taken_as_resolved": "26%"}, "refractive index": {"bar": "missed, with an error in a change of 4.1% among films, against a bar of 3.5% and 19% for predicting no change", "least_change_taken_as_resolved": "7%"}, "dielectric constant κ": {"bar": "missed, with an error in a change of 37% (45% among films), against a bar of 15% and 90% for predicting no change", "least_change_taken_as_resolved": "57%"}, "mean bond length": {"bar": "missed, with an error in a change of 2.7% among films, against a bar of 2% and 22% for predicting no change", "least_change_taken_as_resolved": "4%"}, "mean coordination number": {"bar": "missed, with an error in a change of 13% (15% among films), against a bar of 10% and 69% for predicting no change", "least_change_taken_as_resolved": "17%"}}}, "atoms_in_the_cell": {"Hf": 11, "O": 56, "Si": 2, "Zn": 30}, "density_g_per_cm3": 6.647, "youngs_modulus_gpa": 106.582, "mean_coordination": 4.721, "mean_bond_length_angstrom": 2.021, "formation_energy_ev_per_atom": -2.321, "bulk_modulus_gpa": 109.698, "shear_modulus_gpa": 39.827, "failures": [], "structure_from_the_learned_potential": {"cubic_cell_side_angstrom": 10.708, "positions_angstrom": {"Hf": [[3.163, 1.52, 10.093], [3.154, 5.371, 10.205], [6.492, 1.55, 8.901], [7.76, 8.683, 8.529], [3.225, 9.995, 1.922], [10.471, 5.588, 4.897], [10.25, 0.623, 8.937], [2.774, 3.103, 4.84], [0.273, 5.581, 1.706], [2.116, 0.004, 7.226], [0.241, 1.451, 2.09]], "O": [[7.044, 10.292, 2.381], [4.631, 2.336, 8.918], [9.85, 8.512, 3.712], [1.384, 9.14, 6.023], [10.156, 1.761, 10.67], [10.452, 3.824, 8.294], [4.446, 0.001, 3.26], [3.822, 7.241, 6.938], [7.761, 5.314, 8.612], [7.291, 7.81, 10.479], [2.863, 4.198, 6.675], [5.132, 5.382, 0.594], [8.957, 2.201, 2.353], [4.719, 5.373, 8.595], [5.826, 4.983, 5.823], [8.7, 6.201, 5.588], [1.825, 6.105, 8.987], [4.306, 2.472, 1.164], [9.993, 10.226, 1.608], [1.822, 1.953, 3.403], [1.981, 1.712, 6.154], [2.274, 5.937, 1.165], [6.398, 10.18, 8.518], [1.038, 6.259, 3.536], [10.608, 7.709, 1.162], [10.193, 0.714, 3.995], [7.314, 3.18, 9.978], [6.673, 2.91, 7.256], [9.031, 9.826, 9.753], [0.534, 6.504, 6.564], [6.968, 0.848, 0.101], [6.509, 3.391, 3.24], [10.426, 0.619, 6.83], [1.439, 9.297, 2.753], [7.128, 0.952, 5.149], [0.7, 3.539, 1.625], [2.386, 3.56, 10.164], [4.414, 8.375, 1.678], [3.465, 4.357, 3.312], [4.436, 7.696, 9.536], [0.452, 3.772, 5.217], [9.959, 5.242, 10.707], [1.44, 1.527, 8.777], [6.346, 7.418, 7.672], [4.538, 2.387, 5.268], [3.804, 10.257, 6.155], [8.677, 9.07, 6.707], [0.697, 9.6, 8.634], [3.84, 7.402, 4.16], [9.477, 5.227, 3.033], [6.539, 7.946, 4.388], [1.915, 0.753, 0.982], [8.483, 1.379, 8.246], [9.603, 7.413, 8.76], [4.326, 10.689, 0.345], [3.311, 10.633, 8.79]], "Si": [[4.859, 6.97, 8.132], [10.61, 8.886, 2.309]], "Zn": [[10.637, 8.51, 10.068], [0.298, 3.502, 10.244], [8.298, 2.213, 0.563], [5.541, 7.355, 0.538], [0.361, 9.849, 4.647], [5.638, 0.969, 1.596], [6.247, 4.725, 9.798], [8.036, 9.975, 0.748], [4.798, 3.749, 7.225], [5.089, 0.506, 5.122], [3.275, 8.566, 5.488], [5.355, 6.531, 4.893], [8.428, 0.379, 6.452], [10.639, 5.763, 8.436], [2.938, 6.291, 2.996], [10.615, 8.354, 7.142], [2.339, 6.031, 7.045], [8.156, 0.716, 3.501], [5.122, 4.049, 2.117], [6.405, 3.052, 5.204], [2.623, 3.106, 1.924], [8.312, 8.024, 4.928], [1.437, 3.146, 7.568], [5.716, 8.997, 3.101], [7.311, 5.736, 6.796], [8.511, 6.317, 10.128], [4.744, 9.616, 9.439], [0.08, 1.905, 5.401], [8.464, 3.501, 8.23], [8.217, 3.931, 2.95]]}}, "structure_relaxed_by_dft": {"cubic_cell_side_angstrom": 10.68, "positions_angstrom": {"Hf": [[3.162, 1.527, 10.071], [3.154, 5.375, 10.169], [6.487, 1.534, 8.87], [7.748, 8.653, 8.494], [3.209, 9.988, 1.924], [10.431, 5.573, 4.884], [10.231, 0.62, 8.924], [2.766, 3.1, 4.82], [0.278, 5.569, 1.711], [2.115, 0.001, 7.209], [0.237, 1.442, 2.086]], "O": [[7.014, 10.244, 2.374], [4.629, 2.341, 8.87], [9.817, 8.483, 3.711], [1.399, 9.104, 6.006], [10.133, 1.753, 10.65], [10.42, 3.812, 8.267], [4.431, 0.017, 3.269], [3.819, 7.216, 6.899], [7.74, 5.311, 8.612], [7.283, 7.819, 10.478], [2.839, 4.197, 6.643], [5.118, 5.376, 0.589], [8.937, 2.195, 2.359], [4.7, 5.343, 8.566], [5.793, 4.959, 5.81], [8.658, 6.165, 5.572], [1.817, 6.112, 8.959], [4.296, 2.461, 1.152], [9.946, 10.196, 1.599], [1.82, 1.931, 3.392], [1.988, 1.703, 6.13], [2.264, 5.945, 1.149], [6.383, 10.146, 8.494], [1.033, 6.257, 3.532], [10.577, 7.686, 1.157], [10.158, 0.704, 3.983], [7.299, 3.162, 9.951], [6.699, 2.912, 7.234], [9.017, 9.798, 9.71], [0.514, 6.487, 6.542], [6.945, 0.835, 0.094], [6.489, 3.361, 3.217], [10.427, 0.594, 6.814], [1.425, 9.292, 2.751], [7.115, 0.95, 5.134], [0.688, 3.531, 1.638], [2.382, 3.559, 10.163], [4.365, 8.356, 1.66], [3.45, 4.353, 3.297], [4.407, 7.659, 9.509], [0.454, 3.759, 5.193], [9.94, 5.228, 10.68], [1.445, 1.536, 8.748], [6.333, 7.391, 7.663], [4.53, 2.393, 5.285], [3.818, 10.23, 6.162], [8.664, 9.042, 6.686], [0.72, 9.575, 8.618], [3.847, 7.407, 4.126], [9.434, 5.25, 3.019], [6.513, 7.919, 4.384], [1.903, 0.751, 0.964], [8.47, 1.363, 8.22], [9.572, 7.398, 8.739], [4.318, 10.669, 0.35], [3.304, 10.614, 8.779]], "Si": [[4.841, 6.94, 8.102], [10.57, 8.861, 2.307]], "Zn": [[10.635, 8.473, 10.041], [0.298, 3.493, 10.218], [8.273, 2.206, 0.572], [5.526, 7.353, 0.542], [0.361, 9.827, 4.652], [5.63, 0.965, 1.603], [6.228, 4.7, 9.771], [7.994, 9.917, 0.73], [4.773, 3.701, 7.192], [5.092, 0.514, 5.127], [3.277, 8.555, 5.46], [5.329, 6.506, 4.891], [8.418, 0.377, 6.431], [10.598, 5.746, 8.423], [2.931, 6.303, 2.971], [10.6, 8.33, 7.128], [2.319, 6.029, 7.011], [8.132, 0.693, 3.48], [5.103, 4.05, 2.112], [6.401, 3.051, 5.18], [2.61, 3.099, 1.912], [8.288, 7.997, 4.911], [1.426, 3.139, 7.533], [5.673, 8.971, 3.104], [7.283, 5.699, 6.789], [8.485, 6.306, 10.133], [4.728, 9.578, 9.426], [0.085, 1.895, 5.384], [8.454, 3.494, 8.205], [8.199, 3.924, 2.926]]}}, "run_times": ["melt and quench on the learned potential PET-MAD-S 1.6 (with VASP's single points, to correct its pressure), 6 runs (99 to 102 atoms): 1,685 to 5,227 s each on 16 vCPUs (AMD EPYC, Intel Xeon).", "r²SCAN+rVV10 relaxation in VASP, 6 runs (99 to 102 atoms): 924 to 7,073 s each on 16 vCPUs (AMD EPYC, Intel Xeon).", "r²SCAN response to a field in VASP, 4 runs (99 to 102 atoms): 1,944 to 2,326 s each on 16 vCPUs (AMD EPYC).", "r²SCAN+rVV10 force constants in VASP, 4 runs (99 to 102 atoms): 1,090 to 2,326 s each on 16 vCPUs (AMD EPYC, Intel Xeon).", "r²SCAN+rVV10 elastic constants in VASP, 6 runs (99 to 102 atoms): 2,050 to 3,478 s each on 16 vCPUs (AMD EPYC, Intel Xeon).", "HSE06 levels in VASP, 4 runs (99 to 102 atoms): 217 to 319 s each on 16 vCPUs (AMD EPYC, Intel Xeon).", "r²SCAN optical spectrum in VASP, 4 runs (99 to 102 atoms): 1,742 to 2,259 s each on 16 vCPUs (AMD EPYC)."]}